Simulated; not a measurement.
{"formula": "RbFeRuAs2", "space_group": "I-4m2", "property": "relaxed structure and formation energy", "method": {"name": "r²SCAN", "program": "dft", "known_error": "On magnetic metals in our tests, it missed measured formation enthalpies by 0.08 eV per atom and volumes by 2% on average. Its competing phases and elements may have used any of our builds. Put on one zero, their energies agreed within 0.13 meV per atom in nine of ten, but about one magnetic run in fifty ended in another state."}, "notes": ["A learned potential took the relaxation's first steps, and DFT finished it. No distortion of lower symmetry was looked for, except any that an order of spins or orbitals brings, so the crystal may be unstable against one.", "The hull is built from a list of measured and predicted phases of these elements, in the same method. Most of those were relaxed by a learned potential and then loosely by DFT, which in a few left the potential's cell as it was.", "In our tests the cohesive energies of 22 transition metals missed by 0.4 eV per atom on average, and a compound carries its elements' errors in proportion.", "The states at the Fermi level are averaged over about 0.1 eV.", "Our list of phases has no other structure of this formula, so none was compared.", "r²SCAN puts the magnetic metals Cr, Fe and Co too low in energy beside many of their compounds, so one that has been made can seem unstable, most of all where that element is among its competing phases. In our tests, the formation energies of CoSb, Co₂P, Zr₂Co, HfCo₂, FeGe, FeSi and Cr₃Si lay about 0.1 to 0.2 eV per atom above measured ones, but those of Pt's alloys with Cr or Fe (CrPt₃, FePt, FePt₃ and Fe₃Pt) lay about as far below.", "r²SCAN can give a metal moments that are too large, or that the real one lacks, and can choose the wrong order."], "caution": "Some of these results are doubtful; see the notes after them.", "structure": {"cell": {"a": 3.876, "c": 14.66}, "sites": [["Rb", "2a", 0, 0, 0], ["Fe", "2c", 0, 0.5, 0.25], ["Ru", "2d", 0, 0.5, 0.75], ["As", "4e", 0, 0, 0.3487]], "relaxed_in": "r²SCAN", "before_relaxation": {"source": "a calculated one from the Open Quantum Materials Database", "space_group": "I-4m2", "cell": {"a": 3.891, "c": 14.758}, "sites": [["Rb", "2a", 0, 0, 0], ["Fe", "2c", 0, 0.5, 0.25], ["Ru", "2d", 0, 0.5, 0.75], ["As", "4e", 0, 0, 0.3473]]}}, "values": {"formation_energy_eV_per_atom": -0.399, "energy_above_hull_meV_per_atom": 41, "cohesive_energy_eV_per_atom": 3.89, "band_gap_eV": 0.0, "states_at_fermi_level_per_eV_per_atom": 0.4, "unenhanced_sommerfeld_coefficient_mJ_per_K2_per_mol_of_atoms": 0.95, "density_g_per_cm3": 5.91, "volume_Å3_per_atom": 22.02, "magnetic_order": "antiferromagnetic", "kind_of_order_is_decided_in_this_method": true, "net_moment_μB_per_formula_unit": 0.0, "dimensions_of_bonding": 3, "is_polar": false, "nearest_neighbours_Å": {"Fe–As": 2.42, "Ru–As": 2.42, "Rb–As": 3.53}, "neighbours": {"Rb": "8 As at 3.53 Å [RbAs₈ cube]", "Fe": "4 As at 2.42 Å and 4 Ru at 2.74 Å [FeAs₄ tetrahedron]", "Ru": "4 As at 2.42 Å and 4 Fe at 2.74 Å [RuAs₄ tetrahedron]", "As": "2 Fe at 2.42 Å, 2 Ru at 2.42 Å and 4 Rb at 3.53 Å"}, "shortest_distances_of_other_pairs_Å": {"Rb–Rb": 3.88, "Fe–Fe": 3.88, "Ru–Ru": 3.88}, "lowest_mixture_of_other_formulas": [{"formula": "RbFe2As2", "space_group": "I4/mmm", "share_of_atoms": 0.5, "formation_energy_eV_per_atom": -0.396, "structure_is_from": "the Materials Project"}, {"formula": "RbRu2As2", "space_group": "I4/mmm", "share_of_atoms": 0.5, "formation_energy_eV_per_atom": -0.483, "structure_is_from": "the Materials Project"}], "energy_above_that_mixture_meV_per_atom": 41}, "notes_on_the_results": {"notes": ["Through its 4 As, Fe shares edges with 4 Ru, and corners with 4 Fe (Fe–As–Fe 107°). Through its 4 As, Ru shares edges with 4 Fe, and corners with 4 Ru (Ru–As–Ru 107°). That count leaves out Rb.", "The formation energy is relative to bcc Rb, ferromagnetic bcc Fe, hcp Ru and black As (not its usual form).", "Against the structure on which the magnetic orders were first compared, the lowest one's relaxation strains the crystal by up to 2.0%."]}, "run_times": {"relaxation_and_ground_state": ["The learned potential PET-OMat, first guess at the structure, which DFT may not use (5 atoms): 13 s on 4 vCPUs (Intel Xeon).", "r²SCAN single point, 9 runs: from 10 s (5 atoms, 400 k-points, light settings) to 71 s (10 atoms, 200 k-points, spin-polarised, light settings) on 4 vCPUs (Intel Xeon), summing to 5.2 min.", "r²SCAN single point, 4 runs (spin-polarised): from 13 s (10 atoms, 400 k-points) to 40 s (10 atoms, 288 k-points, light settings) on 16 vCPUs, summing to 2.0 min.", "r²SCAN relaxation, 3 runs (spin-polarised): from 6 s (5 atoms, 400 k-points, 6 steps) to 52 s (10 atoms, 160 k-points, 7 steps) on 16 vCPUs, summing to 86 s.", "r²SCAN single point, 3 runs (5 atoms, spin-polarised, light settings): from 43 s (400 k-points) to 75 s (576 k-points) on 4 vCPUs (Intel Xeon), summing to 3.0 min.", "r²SCAN single point with band energies (10 atoms, 400 k-points, bands at 173 k-points, spin-polarised): 47 s on 16 vCPUs (Intel Xeon).", "Together these used 1.7 vCPU-hours."]}}